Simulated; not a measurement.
{"formula": "FrIn3", "space_group": "I-4m2", "property": "electric field gradients and quadrupole couplings", "method": {"name": "r²SCAN", "program": "dft", "known_error": "In our tests on 74 crystals, 83 quadrupole couplings of various elements lay typically 10% from the measured ones, and within 25% four times in five, though small ones can be far off."}, "notes": ["The gradients are for atoms at rest. Vzz is the tensor's principal value of largest size. A coupling is the size of eQVzz/h, for the isotope's tabulated quadrupole moment Q (Stone, IAEA, INDC(NDS)-0833, 2021). A site's number counts its element's sites in the structure's order.", "Spin–orbit coupling is left out, which can move the gradients at and beside In. In our tests it moved some heavy elements' by next to nothing, and Bi's in Bi₂Se₃ by over half.", "We haven't compared a gradient at Fr1 and Fr2 with measurement, so the known error doesn't cover it.", "The remaining notes are on the crystal's structure and ground state.", "Nearly all the compounds of Fr from which the hull is built are copies of like elements' compounds, so a missing competing phase is likelier than usual."], "caution": "Some of these results are doubtful; see the notes after them.", "values": {"sites": {"Fr1": {"Vzz_1e21_V_per_m2": -12.2, "asymmetry": 0.0}, "Fr2": {"Vzz_1e21_V_per_m2": -13.2, "asymmetry": 0.25}, "In1": {"Vzz_1e21_V_per_m2": -2.38, "asymmetry": 0.0, "Vzz_axis": "along c", "isotope": "115In", "quadrupole_coupling_size_MHz": 44.4, "highest_NQR_line_MHz": 7.4}, "In2": {"Vzz_1e21_V_per_m2": 6.24, "asymmetry": 0.93, "Vzz_axis": "at right angles to c", "isotope": "115In", "quadrupole_coupling_size_MHz": 117, "highest_NQR_line_MHz": 18.0}, "In3": {"Vzz_1e21_V_per_m2": 14.6, "asymmetry": 0.35, "Vzz_axis": "at right angles to c", "isotope": "115In", "quadrupole_coupling_size_MHz": 273, "highest_NQR_line_MHz": 45.0}}}, "structure": {"cell": {"a": 7.166, "c": 17.043}, "sites": [["Fr", "2a", 0, 0, 0], ["Fr", "4f", 0, 0.5, 0.1276], ["In", "2b", 0, 0, 0.5], ["In", "8i", 0.2072, 0, 0.2218], ["In", "8i", 0.3038, 0, 0.3907]], "relaxed_in": "r²SCAN", "starting_structure": "a guess, made by putting other elements into another crystal's structure, with its cell estimated from like compounds, by learned potentials and a fit to DFT's volumes"}, "ground_state": {"method": "r²SCAN", "program": "dft", "energy_above_hull_meV_per_atom": 0, "magnetic_order": "none"}, "notes_on_the_results": {"notes": ["By Löwdin's projections, In1's p orbital along the axis of Vzz holds 0.77 electrons, and the two across it 0.78 each on average; In2's p orbital along the axis of Vzz holds 0.65 electrons, and the two across it 0.71 each on average; In3's p orbital along the axis of Vzz holds 0.61 electrons, and the two across it 0.76 each on average. These counts move charge from anions to cations, so they compare only between sites with like neighbours, and to about 0.03 electron. In our tests an imbalance of under 0.2 electron followed the gradient poorly.", "Where the asymmetry is near 1, Vzz's sign and axis say little.", "The remaining notes are on the crystal's structure and ground state.", "In r²SCAN, a gap as narrow as this crystal's is often half the real one, or less."]}, "run_times": {"this_property": ["r²SCAN single point with electric field gradients (12 atoms, 147 k-points): 73 s on 4 vCPUs (Intel Xeon).", "r²SCAN single point (12 atoms, 147 k-points): 1.9 min on 4 vCPUs (Intel Xeon).", "Together these used 13 vCPU-minutes."]}}